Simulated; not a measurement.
{"formula": "ScTiN", "space_group": "Pnma", "property": "Bader charges", "method": {"name": "r²SCAN, with Bader's analysis of the density", "program": "our DFT code", "known_error": "In our tests on over 100 crystals, our DFT code's and VASP's mean charges of an element differed by 0.01 e in the median, and by about 0.3 e at most, in perchlorates, where our DFT code's match a calculation with all the electrons."}, "notes": ["A Bader charge is not an oxidation state: in a salt it's usually smaller, and in an alloy it also counts how the atoms share the space.", "Our own script averages the atoms' charges, and gives any maximum of the density on a bond between two like atoms of a non-metal or metalloid to those atoms.", "Electrons between the atoms, as in an electride, count as an atom's unless the density has a maximum there."], "caution": "The crystal's structure or ground state is in some doubt; see the notes after the results.", "values": {"mean_charges_e": {"Sc": 1.45, "Ti": 0.56, "N": -2.01}, "mean_basin_volumes_Å3": {"Sc": 11.8, "Ti": 17.8, "N": 13.2}}, "structure": {"cell": {"a": 5.348, "b": 3.146, "c": 10.165}, "sites": [["Sc", "4c", 0.0832, 0.25, 0.1233], ["Ti", "4c", 0.4189, 0.25, 0.8938], ["N", "4c", 0.2434, 0.25, 0.4974]], "relaxed_in": "r²SCAN", "starting_structure": "a calculated one from the Alexandria database"}, "ground_state": {"method": "r²SCAN", "program": "our DFT code", "energy_above_hull_meV_per_atom": 106, "magnetic_order": "antiferromagnetic"}, "notes_on_the_results": {"notes": ["The remaining notes are on the crystal's structure and ground state.", "Only some starts reach its moments, and DFT often gives such a metal moments that the real one lacks, so this one's may not be real."]}, "run_times": {"this_property": ["Our DFT code, r²SCAN single point with Bader charges, 2 runs (12 atoms, 504 k-points, spin-polarised): 72 s to 2.3 min each on 16 vCPUs (AMD EPYC)."]}}